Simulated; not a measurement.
{"formula": "Y6PtO12", "space_group": "R-3", "property": "magnetocrystalline anisotropy and orbital moments", "method": {"name": "r²SCAN with spin–orbit coupling, by second variation with a local stand-in for r²SCAN's exchange–correlation kernel in the spins' response", "program": "dft", "known_error": "On 20 ferromagnetic metals in our tests, given their measured structures and orders, it had the measured easy direction for 15 and the anisotropy constant within a factor of two for 10, but another order can reverse its sign."}, "notes": ["These values belong to the calculated collinear order, which may well not be the real one, and another order would have others.", "The finest k-mesh has 1,344 points, with 144 empty bands and a smearing of 0.1 eV.", "An element's sites are numbered as they come in the structure.", "The remaining notes are on the crystal's structure and ground state.", "The ground state's two gaps alone don't show whether spin–orbit coupling has inverted the bands.", "Without a U, r²SCAN can turn an insulating oxide or halide with moments into a metal.", "The magnetic orders were compared without spin–orbit coupling, which is strong on Pt, and can change which is lowest.", "r²SCAN can give a metal moments that are too large, or that the real one lacks, and can choose the wrong order."], "caution": "The crystal's structure or ground state is in some doubt; see the notes after the results.", "structure": {"cell": {"a": 9.763, "c": 9.33}, "sites": [["Y", "18f", 0.0432, 0.2549, 0.6449], ["Pt", "3a", 0, 0, 0], ["O", "18f", 0.033, 0.2241, 0.4012], ["O", "18f", 0.0429, 0.1896, 0.8896]], "relaxed_in": "r²SCAN", "starting_structure": "a calculated one from the Alexandria database"}, "values": {"anisotropy_constant_MJ_per_m3": null}, "ground_state": {"method": "r²SCAN", "program": "dft", "energy_above_hull_meV_per_atom": 49, "magnetic_order": "ferromagnetic", "kind_of_order_is_decided_in_this_method": false}, "notes_on_the_results": {"notes": ["None of the figures below is given as a value, since it is an oxide or a halide that comes out as a metal, which is often false and then spoils the anisotropy.", "Spin–orbit coupling is added to the collinear state by second variation. In r²SCAN the spin moments within atomic spheres are Pt 0.61; O1 0.04; O2 0.21 and 0.11 μB. The net spin moment gives μ₀M = 0.09 T.", "The easiest direction comes out as [−0.48 1 0.04]. Spins along [1 0.81 −0.51] cost 4.63 meV per magnetic atom more, and along [0.56 0.42 1], the hardest, 72.24. The barrier between the first two is K = 2.89 MJ/m³, to within about 0.59 from the k-points and their smearing. The order has less symmetry than the crystal, and these directions are for one of its domains.", "Orbital moments within atomic spheres, in second variation, with the spins along [−0.48 1 0.04] and then along [1 0.81 −0.51], and positive where parallel to the atom's spin: Pt 0.253 and 0.202; O2 0.028 and 0.024 μB.", "The remaining notes are on the crystal's structure and ground state.", "The magnetic order is undecided, since the lowest states are too close to rank with confidence.", "A distortion to a lower symmetry strains the crystal by up to 0.4% and shifts atoms by up to 0.03 Å, which is averaged out in the structure that is given.", "By the formula's charges, its Pt has four 5d electrons, and in an octahedron spin–orbit coupling usually leaves such an ion with no moment (J = 0). So the real crystal may well have no moments on Pt, and no order of them. In our tests K₂OsBr₆ and Ba₂YIrO₆ kept their moments even with the coupling, though both are really non-magnetic (Warzanowski et al., doi:10.1103/PhysRevB.108.125120, 2023; and Hammerath et al., arXiv:1707.06027, 2017).", "Spin–orbit coupling takes the ground state's largest spin moment from 0.61 to 0.38 μB."]}, "run_times": {"this_property": ["r²SCAN single point with force-theorem magnetic anisotropy, 2 runs (19 atoms, 168 k-points, spin-polarised): 2.0 min and 8.2 min (1,344-point k-mesh for the non-self-consistent bands) on 16 vCPUs (AMD EPYC).", "pymatgen, Ewald sums of magnetic dipoles: 1 s on 4 vCPUs (AMD EPYC).", "Together these used 2.7 vCPU-hours."]}}